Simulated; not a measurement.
{"step": "H2* → 2 H*", "face": "Al₃Ta(110)", "about": "Part of a network of reactions for the thermal atomic layer deposition of Al3Ta on itself. The slab was cut from the crystal at rev-vdW-DF2's lattice (a = 3.846, c = 8.550 Å), and is 8.1 Å thick, with its lowest 57% of atoms held and Al outermost. In rev-vdW-DF2 it had the lowest surface energy of 23 endings of 9 low-index faces that aren't polar, each in its smallest cell, at chemical potentials midway between those of the film's equilibria with its two neighbouring solids. In rev-vdW-DF2's tests of this slab with Cl, CO and an adatom, a finer k-mesh than the energies' moved an energy of adsorption by up to 0.01 eV (0.7%), a wider cell (where the site was the same) by 0.01 eV (0.6%), and more held layers by 0.04 eV (2.3%), where the percentages are of those energies' mean size.", "method": "Plane-wave PAW DFT in our DFT code. rev-vdW-DF2 made the structures and vibrations, from starts that learned potentials proposed, and r²SCAN+rVV10, optB88-vdW and RPBE are single points on those structures. optB88-vdW is close kin to rev-vdW-DF2, so their agreement shows little, and RPBE has no dispersion, so it binds large fragments too weakly. A star marks what is adsorbed. Each fragment is alone in its cell on a clean face, where a film that grows is crowded and rough. Energies are electronic, with no zero-point energy unless they say so. The slab is Al66Ta18, with its lowest 48 atoms held, in a cell of 1.40 nm² by 25 Å, with a dipole correction. Its k-mesh is 2×2 shifted for structures and 3×3 for energies, which are extrapolated from a Gaussian smearing of 0.2 eV. Each energy had a search for lower electronic states. rev-vdW-DF2's also tested for a magnet, and the other methods have spin only where it found one. Wavenumbers are with the slab held still, so by the reduced mass the stretch of a bond to one of its atoms is too low, by up to about half where that atom is much the lighter. Reactants and products are each at their lowest found, and apart, from runs that aren't among those timed here. For a metal complex that any cycle doses, a whole silane, H2, O2, O3 and N2O, that is only among the forms in which it lands from the gas. Free molecules and solids were relaxed in rev-vdW-DF2 too, in cells and meshes of their own, and each method has one cutoff for them and the slab. Atoms count as bonded within 1.22 times the sum of their covalent radii plus 0.1 Å, and hollows of different stacking aren't told apart.", "search": "The learned potential PET-MAD began 18 scans and 40 guesses with the bonds half made, and refined the lowest, which it also tried at 24 other places. Another learned potential climbed from 32 copies of the lowest tops. DFT tried 4 of the lowest paths, and a lower one may exist. Moves between sites and conformers are taken to be faster than the step. One calculator jumped between all these structures, which is the likely cause of any warning on its trajectory's energy.", "known_errors": ["Against 15 barriers of small molecules on Ru, Rh, Ir and NiAl, derived from measurements (three are those of functionals that match molecular beams, one of them RPBE), the mean absolute error was 0.41 eV (46% of the mean size) in rev-vdW-DF2, 0.50 (55%) in r²SCAN+rVV10, 0.35 (39%) in optB88-vdW and 0.16 (18%) in RPBE. On average rev-vdW-DF2 put the 7 from the gas 0.56 eV (77%) too low, the 5 splittings on the surface 0.29 eV (31%) too low and the 3 recombinations 0.28 eV (22%) too high. In rev-vdW-DF2, 29 differences between them of over 0.2 eV (0.87 on average) were 58% off, and 86% had the right sign. So rev-vdW-DF2 missed our pass mark (0.2 eV and 25%, with differences under 50% off and 85% right in sign). RPBE met it. Trends between faces are barely tested. No measured case had a halogen, a precursor or a large ligand, or was on Mo or a silicide.", "A random 162 steps were searched again on PET-MAD alone, about three times as hard and from another seed. In rev-vdW-DF2 its top was over 0.1 eV lower (about 14% of a typical barrier) in 24, and that much higher in 11. Only 10 of the lower ones were converged saddles that lead to the products, and those were at most 0.5 eV lower.", "As a test of the program alone, VASP made r²SCAN+rVV10 single points on the same structures for 1099 steps of smaller fragments without spin. Its barriers differed from our DFT code's by a mean 0.004 eV (0.6% of their mean size), and by at most 0.03."], "outcome": "The top is a saddle that was converged on DFT's forces, with a negative curvature along its mode. DFT relaxations from its two sides gave the structures before and after it. Those could stop at 0.05 eV/Å, so either may be a shelf and no true minimum.", "top_above_the_reactants_eV": {"rev-vdW-DF2": 1.0, "r²SCAN+rVV10": 1.01, "optB88-vdW": 1.03, "RPBE": 1.08, "range": "0.08 eV, 8% of their mean size (0.03 eV without RPBE)"}, "top_above_the_free_molecule_eV": {"rev-vdW-DF2": 0.94, "r²SCAN+rVV10": 0.95, "optB88-vdW": 0.96, "RPBE": 1.09, "range": "0.15 eV, 15% of their mean size (0.02 eV without RPBE)", "signs": "agree"}, "reaction_energy_eV": {"rev-vdW-DF2": 0.18, "r²SCAN+rVV10": 0.15, "optB88-vdW": 0.17, "RPBE": 0.28, "range": "0.13 eV, 67% of their mean size (0.03 eV without RPBE)", "signs": "agree"}, "rates": {"about": "By transition-state theory, at kT/h over the highest in free energy of the top and the two sides, with no tunnelling, diffusion or count of equivalent paths. Where two fragments meet, a constant is per site, and is to be multiplied by both coverages. The adsorbate's atoms vibrate harmonically on a rigid slab, with imaginary modes and those under 50 cm⁻¹ raised to that, which understates the entropy of what is loosely bound.", "°C": [200, 300, 400], "forward": {"rev-vdW-DF2_zero_point_change_to_the_top_eV": -0.04, "rev-vdW-DF2_prefactor_over_the_top_at_300_°C_per_s": "2.2e+10", "log10_rate_constant_per_s": {"rev-vdW-DF2": [0.3, 1.9, 3.0], "r²SCAN+rVV10": [0.1, 1.8, 3.0], "optB88-vdW": [-0.1, 1.6, 2.8], "RPBE": [-0.6, 1.2, 2.5], "range": [0.9, 0.7, 0.5], "range_without_RPBE": [0.4, 0.3, 0.2]}}, "backward": {"rev-vdW-DF2_zero_point_change_to_the_top_eV": -0.04, "rev-vdW-DF2_prefactor_over_the_top_at_300_°C_per_s": "1.3e+13", "log10_rate_constant_per_s": {"rev-vdW-DF2": [4.8, 6.3, 7.4], "r²SCAN+rVV10": [4.4, 6.0, 7.1], "optB88-vdW": [4.4, 5.9, 7.1], "RPBE": [5.0, 6.5, 7.5], "range": [0.6, 0.6, 0.4], "range_without_RPBE": [0.4, 0.4, 0.3]}}, "from_the_gas": {"about": "Of an ideal gas that is trapped at every collision, and then either leaves or takes this step, on 15 sites a nm².", "collisions_per_site_and_s_at_10_Pa": [57000.0, 52000.0, 48000.0], "log10_chance_per_collision": {"rev-vdW-DF2": [-11.3, -9.6, -8.4], "r²SCAN+rVV10": [-11.5, -9.8, -8.5], "optB88-vdW": [-11.5, -9.8, -8.6], "RPBE": [-12.9, -10.9, -9.5], "range": [1.6, 1.3, 1.1], "range_without_RPBE": [0.2, 0.2, 0.2]}}}, "in_rev-vdW-DF2": {"apart": {"H2*": "no bond to the slab", "H*": "H to 2 Al"}, "along_the_path": {"before": {"eV_against_the_top_on_the_structures_mesh": -0.98, "parting_H1–H2_Å": 0.75, "bonded": "no bond to the slab"}, "top": {"eV_against_the_top_on_the_structures_mesh": 0.0, "parting_H1–H2_Å": 1.22, "bonded": "H to 1 Al; H to 2 Al"}, "after": {"eV_against_the_top_on_the_structures_mesh": -0.81, "parting_H1–H2_Å": 2.85, "bonded": "H to 2 Al (×2)"}}, "at_the_top": {"bonds_to_the_slab_Å": {"H1–Al(s)": [1.71], "H2–Al(s)": [1.8, 1.98]}, "bader_charge_e": -0.97, "bader_charges_e": {"H1": -0.45, "H2": -0.52}, "work_function_eV": {"clean": 4.01, "with_it": 4.18}, "largest_move_of_a_slab_atom_Å": 0.15, "wavenumbers_cm-1": "1314i 334 566 665 1156 1459", "structure_Å": "H1 0.00 0.00 1.84; H2 -1.12 0.16 1.39; Al(s) 0.17 -0.06 0.14; Al(s) -2.57 -0.06 0.07"}}, "run_times": ["a search for a fragment's poses with the learned potential PET-MAD (86 atoms): 102 s on 16 vCPUs (AMD EPYC).", "a search for a step's saddles with the learned potential PET-MAD (86 atoms): 998 s on 16 vCPUs (AMD EPYC).", "rev-vdW-DF2 search for a saddle and its ends in our DFT code, with the learned potential PET-MAD choosing the steps, 2 runs (86 atoms): 775 to 960 s each on 16 vCPUs (AMD EPYC, Intel Xeon).", "rev-vdW-DF2 relaxation of a slab in our DFT code (84 atoms): 35 s on 16 vCPUs (AMD EPYC).", "rev-vdW-DF2 single point on a slab in our DFT code, with a search for lower electronic states, 3 runs (84 to 86 atoms): 18 to 240 s each on 16 vCPUs (AMD EPYC).", "r²SCAN+rVV10 single point on a slab in our DFT code, with a search for lower electronic states, 2 runs (84 to 86 atoms): 126 to 129 s each on 16 vCPUs (AMD EPYC).", "optB88-vdW single point on a slab in our DFT code, with a search for lower electronic states, 2 runs (84 to 86 atoms): 29 to 51 s each on 16 vCPUs (AMD EPYC).", "RPBE single point on a slab in our DFT code, with a search for lower electronic states, 2 runs (84 to 86 atoms): 28 to 78 s each on 16 vCPUs (AMD EPYC, Intel Xeon).", "searches for saddles and their ends with a learned potential, and not DFT (86 atoms): 14 s on one shared H100.", "rev-vdW-DF2 force constants of an adsorbate by finite differences in our DFT code (86 atoms): 320 s on 16 vCPUs (Intel Xeon)."]}